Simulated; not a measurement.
{"formula": "CsMgI3", "space_group": "P6_3/mmc", "property": "Seebeck coefficient against doping and temperature", "of": {"carriers": "electrons"}, "method": {"name": "Boltzmann equation at a constant relaxation time, on r²SCAN's bands with spin–orbit coupling and without rVV10", "program": "The DFT code and BoltzTraP2 26.3.1", "known_error": "In our only tests with gaps over 1 eV in r²SCAN, on three oxides and TiCoSb, whose gaps reach 2.2 eV, it fell short of all 14 measured coefficients, typically by a third."}, "notes": ["BoltzTraP2 interpolated the bands from 54 k-points that symmetry leaves distinct, and misses further points near the edges by about 3 meV.", "Each mass is that of one parabolic band with as many electrons and the same conductivity or Seebeck coefficient.", "The values without an axis are for grains of all orientations side by side.", "While one sign of carrier conducts, the coefficient depends on how the relaxation time changes with energy, and not on its length. The second set of values has scattering in proportion to the density of states, which in doped crystals missed measurements by more, nearly always falling short, and sometimes had the wrong sign.", "The highest power factor is sought among the dopings of 10¹⁷ to 10²¹ per cm³ that give the coefficient the carriers' own sign, and leave the Fermi level within 0.5 eV of the gap.", "Doping only moves the Fermi level in the static crystal's bands, which is crude at 10²¹ per cm³. Phonon drag and polarons are left out, and whether the crystal can be so doped or so heated isn't calculated.", "The remaining notes are on the crystal's structure and ground state.", "The gap of a halide in r²SCAN+rVV10 is typically 25 to 35% too narrow, by our tests."], "caution": "The crystal's structure or ground state is in some doubt; see the notes after the results.", "values": {"net_doping_per_cm3": [1e+18, 1e+19, 1e+20, 1e+21], "seebeck_coefficient_microvolt_per_K": {"300 K": [-456, -263, -104, -26], "600 K": [-557, -360, -178, -56], "900 K": [-617, -420, -230, -84]}, "seebeck_coefficient_with_scattering_by_density_of_states_microvolt_per_K": {"300 K": [-394, -204, -59, 2], "600 K": [-490, -294, -117, -11], "900 K": [-547, -350, -163, -36]}, "seebeck_coefficient_by_axis_microvolt_per_K": {"a": {"300 K": [-463, -270, -111, -26], "600 K": [-566, -369, -185, -51], "900 K": [-622, -425, -234, -75]}, "c": {"300 K": [-446, -252, -93, -26], "600 K": [-542, -346, -166, -68], "900 K": [-608, -410, -224, -102]}}, "conductivity_over_relaxation_time_1e18_per_ohm_m_s": {"300 K": [0.055, 0.54, 4.8, 30], "600 K": [0.048, 0.47, 4.4, 29], "900 K": [0.041, 0.41, 3.9, 27]}, "conductivity_over_relaxation_time_by_axis_1e18_per_ohm_m_s": {"a": {"300 K": [0.049, 0.49, 4.6, 32], "600 K": [0.045, 0.45, 4.3, 30], "900 K": [0.04, 0.4, 3.9, 27]}, "c": {"300 K": [0.068, 0.66, 5.3, 25], "600 K": [0.052, 0.51, 4.5, 26], "900 K": [0.042, 0.42, 3.9, 27]}}, "fermi_level_above_the_conduction_band_bottom_eV": {"300 K": [-0.07, -0.01, 0.09, 0.34], "600 K": [-0.21, -0.08, 0.06, 0.32], "900 K": [-0.37, -0.19, 0.01, 0.31]}, "conductivity_mass_in_electron_masses": {"300 K": [0.51, 0.52, 0.58, 0.95], "600 K": [0.59, 0.6, 0.64, 0.98], "900 K": [0.69, 0.69, 0.73, 1.0]}, "seebeck_mass_in_electron_masses": {"300 K": [0.75, 0.76, 0.82, 0.86], "600 K": [0.82, 0.82, 0.86, 0.95], "900 K": [0.87, 0.87, 0.89, 0.98]}, "highest_power_factor_over_relaxation_time_1e10_W_per_m_K2_s": {"300 K": 5.4, "600 K": 15, "900 K": 24}, "doping_at_that_power_factor_per_cm3": {"300 K": 7e+19, "600 K": 2e+20, "900 K": 3e+20}, "seebeck_coefficient_at_that_power_factor_microvolt_per_K": {"300 K": -128, "600 K": -140, "900 K": -153}, "gap_of_these_bands_eV": 3.58}, "structure": {"cell": {"a": 8.164, "c": 6.942}, "sites": [["Cs", "2c", "1/3", "2/3", 0.25], ["Mg", "2a", 0, 0, 0], ["I", "6h", 0.8347, 0.6694, 0.25]], "relaxed_in": "r²SCAN+rVV10", "starting_structure": "a calculated one from the Materials Project"}, "ground_state": {"method": "r²SCAN+rVV10", "program": "dft", "energy_above_hull_meV_per_atom": 0, "magnetic_order": "none"}, "notes_on_the_results": {"notes": ["The bands have a gap of 3.58 eV, against a gap of 3.68 eV without spin–orbit coupling.", "Within 0.3 eV of their bottom, the conduction bands have minima at a point near k = (0, 0, 0.28) (2 valleys). Here k is in the reciprocal axes of the conventional cell. Valleys with a barrier of under 15 meV between them count as one.", "The remaining notes are on the crystal's structure and ground state.", "Learned potentials relaxed some other structures of this formula and put them higher, and DFT didn't calculate them, so one may still be lower."]}, "run_times": {"this_property": ["r²SCAN single point, 2 runs (10 atoms): 9 s (150 k-points) and 10 s (36 k-points) on 4 vCPUs (AMD EPYC).", "r²SCAN single point with band energies, 2 runs (10 atoms, 36 k-points): 10 s (bands at 15 k-points) and 21 s (bands at 41 k-points) on 4 vCPUs (AMD EPYC).", "r²SCAN+SOC single point with band energies, 3 runs (10 atoms, 36 k-points): from 11 s (bands at 10 k-points) to 27 s (bands at 48 k-points) on 16 vCPUs (AMD EPYC), summing to 54 s.", "BoltzTraP2, band interpolation and Boltzmann transport (10 atoms, 12 bands, 54 irreducible k-points): 3 s on 4 vCPUs (AMD EPYC).", "BoltzTraP2, band interpolation and search for valleys (10 atoms, 12 bands, 54 irreducible k-points): 2 s on 4 vCPUs (AMD EPYC).", "Together these used 18 vCPU-minutes."]}}